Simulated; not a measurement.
{"formula": "Al2AsP", "space_group": "P-4m2", "property": "point defect", "of": {"defect": "P vacancy"}, "method": {"name": "HSE06 supercell at one k-point, with the atoms held where r²SCAN left them after a search in PBEsol, and corrected for its size", "program": "VASP 6.6.1, with our DFT code for the band gap and the permittivities, and pydefect 0.10.1 for the correction", "known_error": "Seven anion vacancies' levels were 0.5 eV from measured ones on average."}, "notes": ["Charges from +3 to −1 were calculated, in a supercell of 48 atoms whose images lie 10.4 Å apart. There, at one mean-value k-point, away from Γ, VASP relaxed 13 defect structures with PBEsol, and then, with r²SCAN, the best at each charge that the defect held. A relaxation stops, often at its first step in the second functional, once it is predicted to gain under 4 meV more in the first or 8 meV in the second, and that gain is counted. One that runs out of steps may have up to 50 meV left. The size correction (after Kumagai and Oba) uses a static permittivity of 9.8 to 9.9 by axis.", "The remaining notes are on the crystal's structure and ground state.", "The gap in r²SCAN is typically 20 to 30% too narrow, by our tests."], "caution": "Some of these results are doubtful; see the notes after them.", "values": {"host_band_gap_eV": 1.92, "stable_charges": [3, 1, -1], "further_charges_may_be_stable": true, "transition_levels": [{"charges": "+3/+1", "above_valence_band_eV": 0.42, "below_conduction_band_eV": 1.5}, {"charges": "+1/-1", "above_valence_band_eV": 1.54, "below_conduction_band_eV": 0.38}]}, "structure": {"cell": {"a": 3.943, "c": 5.578}, "sites": [["Al", "2g", 0, 0.5, 0.2581], ["As", "1a", 0, 0, 0], ["P", "1c", 0.5, 0.5, 0.5]], "relaxed_in": "r²SCAN", "starting_structure": "a calculated one, made by putting other elements into a structure from the Materials Project or the Crystallography Open Database and relaxing it with the learned potential PET-OMat"}, "ground_state": {"method": "r²SCAN", "program": "our DFT code", "energy_above_hull_meV_per_atom": 7, "magnetic_order": "none"}, "notes_on_the_results": {"notes": ["VASP then ran HSE06 on five of the defect's structures and on the perfect cell, with the atoms held. Those are the states that were stable in r²SCAN or might become so, and the hybrid hasn't tested any other charge. The valence-band top is the perfect cell's highest level, moved by r²SCAN's step from its k-point to the true top, and the gap of 1.9 eV is HSE06's by our DFT code.", "As the Fermi level rises through the gap, the defect's charge goes from +3 to +1, then −1. (+3/+1) lies 0.42 eV above the valence-band top and 1.50 eV below the conduction-band bottom. It takes more than one electron at once, but there the charge +2 lies 0.09 eV higher, so near that a negative U isn't shown. (+1/−1) lies 1.54 eV above the valence-band top and 0.38 eV below the conduction-band bottom. It takes more than one electron at once, but there the charge 0 lies 0.01 eV higher, so near that a negative U isn't shown.", "Counting from the valence-band top, the study from r²SCAN's energies, in the same gap, has (+3/+1) at 0.35 eV; (+1/0) at 1.51 eV; (0/−1) at 1.61 eV.", "At a charge of +3, its 4 nearest Al (at first 2.39 Å away) move about 0.6 Å outwards. At a charge of +1, its 4 nearest Al (at first 2.39 Å away) move by under 0.05 Å on average. At a charge of −1, its 4 nearest Al (at first 2.39 Å away) move about 0.3 Å inwards.", "Another form of this crystal is 3 meV per atom lower, so this one may be unstable to a distortion that this supercell can't hold."]}, "run_times": {"this_property": ["Our DFT code, r²SCAN single point (4 atoms, 96 k-points): 5 s on 4 vCPUs (AMD EPYC).", "Our DFT code, HSE06 single point (4 atoms, 108 k-points): 10 s on 16 vCPUs (AMD EPYC).", "Our DFT code, r²SCAN single point with band energies (4 atoms, 216 k-points, bands at 4 k-points): 6 s on 4 vCPUs (AMD EPYC).", "Our DFT code, r²SCAN DFPT Γ-point phonons, permittivity and Born charges with their ground state (4 atoms, 245 k-points, 700-point k-mesh for the density and further k-points of its own for the field's response): 57 s on 4 vCPUs (AMD EPYC).", "pydefect, finite-size charge corrections, 18 runs: 2 to 3 s each on 4 vCPUs (AMD EPYC), summing to 43 s.", "Its runs, timed or not, include those on the perfect crystal, and the semilocal search for the defect's structures."]}}